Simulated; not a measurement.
{"material": "amorphous SiO₂/largely crystalline HfO₂ with an oxide layer of 50% C and 50% Y", "family": "dipole layers between amorphous silica and largely crystalline hafnia", "design": {"dopant": "Y", "codopant": "C", "share": 50}, "added_cations_1e14_per_cm2": {"C": 3.63, "Y": 3.63}, "method": "Learned potentials made this structure. NEP89 quenched the two films, and PET-MAD relaxed them, and then, with every mass set to 25 u, melted the middle of the stack at 5000 K, held it at 3200 K for 4.5 ps, cooled it to 1400 K in 9 ps and then to 100 K, and relaxed it. r²SCAN at 500 eV (PAW, Γ point, dipole correction) then relaxed it for up to 12 steps, towards 0.12 eV/Å. Atoms tagged 0 stayed where the potentials put them, and those tagged 2 moved as one body. The undoped stacks' and crystalline oxides' values were calculated beforehand in the DFT code, with the same PAW files. A threshold shift is the vacuum step of a blank, which is the same stack with a layer of HfO₂, less this stack's. In trials with C alone, no chain of bonds joined the silica to the hafnia in 12 of 16 cells. The shift of such a cell is that of two separate faces with the oxide between them, and not of a bonded gate stack. About half of the carbon was free CO₂.", "check_against_measurements": "This method missed its check: for six elements, differences between mean shifts were 0.32 V off, where 0.25 was allowed and predicting no change gives 0.44. That supports a large change's direction, and not its size. The other quantities are unchecked. No measured shift was compared for C. Measured with Y alone, in other stacks: −0.14 V for 0.1 nm of its oxide, and −0.22 V for 0.7 nm (Zheng et al., IEEE Transactions on Electron Devices, 2022).", "limits": "There is no silicon channel, gate metal or fixed charge, and the layer was put at the interface by hand. The potentials have no explicit long-range electrostatics. PET-MAD's energies favour large dipoles more than r²SCAN's do, so it probably exaggerates differences between layers. The slab's free faces can set its gap. The melt's height is fixed by an assumed volume for each oxide, which the added thickness mostly repeats.", "note": "This is one small glass. Its step scatters from glass to glass by 0.6 to 1.2 V, depending on the layer, so only the mean of many is a prediction. A state's shares are as the DFT code divides it among the atoms, and another division would give other shares.", "zero_of_the_shifts": "The blank only adds HfO₂ to HfO₂, which should shift nothing, yet its vacuum step lies 0.26 ± 0.05 V from that of the stack with no layer, for an unknown cause. So the zero of these shifts is unsure by about that much, and those from the blank were mostly more negative than the measured ones.", "threshold_shift_of_all_cells_V": {"mean": -0.481, "standard_error": 0.088, "cells": 124, "mean_from_the_stack_with_no_layer": -0.215}, "r2SCAN": {"vacuum_step_hafnia_less_silica_eV": -1.36, "slab_gap_eV": 4.58, "highest_filled_state_shares": {"O": 0.95, "Si": 0.0, "Hf": 0.05, "C": 0.0, "Y": 0.0}, "lowest_empty_state_shares": {"O": 0.4, "Si": 0.0, "Hf": 0.6, "C": 0.0, "Y": 0.0}, "threshold_shift_V": 0.084, "largest_force_left_eV_per_angstrom": 0.46, "dopants": {"C": {"effective_coordination_number": 2.22, "oxygen_bond_angstrom": 1.191, "share_of_its_oxygens_on_Si": 0.0, "share_of_its_oxygens_on_Hf": 0.22}, "Y": {"effective_coordination_number": 5.01, "oxygen_bond_angstrom": 2.266, "share_of_its_oxygens_on_Si": 0.55, "share_of_its_oxygens_on_Hf": 0.45}}, "Si_O_Si_bridges": 42, "oxygens_on_one_Si": 12, "O_O_bonds": 0}, "structure_from_the_learned_potentials": {"cell_angstrom": [10.5, 10.5, 30.0], "elements": "O O O O O O Si O Si Si Si O O O O O Si Si Si O O O O O O Si Si Si O O O Si O O O O Si O O O O Si O O O O Si Si O O Si Si O O Si O O O O O Si Si Si Si O O O Si O O O Si O O Hf O O Hf Hf Hf O O O Hf O O O O Hf O O O Hf O O Hf O O O O Hf O Hf O O Hf O O O O O O Hf Hf Hf O Hf Hf O O O Hf Hf O Hf O O O Hf O Hf O O O O O O O O Hf Hf O O Hf C Y C O O O O O O Y C O O O O C O O O Y Y O", "tags": "0100011001001011101011011001110111101000011011110111000011000001101010102222111211211221221221212221112212222111221111111222111212112121212222111111111111111111111111", "positions_angstrom": [[2.609, 7.785, 8.36], [7.591, 4.508, 11.589], [5.663, 5.964, 8.577], [4.306, 8.141, 6.412], [8.296, 1.01, 6.248], [1.936, 10.128, 18.875], [7.333, 0.426, 15.632], [8.242, 5.737, 7.572], [5.286, 4.387, 8.511], [9.224, 4.205, 11.646], [10.488, 8.053, 6.526], [6.395, 3.799, 7.501], [9.26, 3.086, 12.863], [2.153, 3.563, 5.792], [5.448, 3.98, 10.058], [1.26, 9.742, 9.562], [2.236, 0.696, 17.604], [8.825, 5.439, 6.086], [1.264, 8.169, 9.181], [3.838, 4.085, 7.849], [5.266, 1.096, 10.533], [10.417, 5.349, 11.966], [0.274, 1.742, 6.082], [5.256, 3.042, 12.35], [5.094, 7.678, 10.986], [6.728, 1.001, 6.579], [0.624, 3.317, 6.326], [4.283, 6.853, 12.186], [7.543, 7.072, 9.901], [9.739, 0.203, 10.941], [6.477, 1.127, 8.206], [5.846, 0.151, 9.356], [8.397, 6.458, 14.254], [6.849, 9.639, 10.182], [4.779, 0.412, 13.053], [6.797, 8.0, 7.596], [0.614, 3.426, 9.475], [1.538, 8.068, 6.008], [9.853, 0.628, 8.276], [2.889, 5.972, 6.336], [6.051, 10.086, 6.155], [1.351, 5.804, 11.162], [9.641, 3.638, 10.181], [4.785, 4.361, 5.432], [4.214, 7.769, 13.481], [1.599, 4.534, 10.164], [5.498, 1.455, 12.114], [0.188, 0.478, 9.678], [9.567, 6.902, 5.788], [1.037, 1.889, 9.795], [6.676, 8.113, 10.842], [7.927, 2.55, 13.668], [9.976, 4.324, 5.756], [4.895, 9.647, 8.476], [7.15, 6.618, 8.389], [6.222, 2.207, 5.595], [5.313, 5.565, 12.391], [0.995, 7.216, 10.454], [7.487, 4.775, 5.323], [0.604, 3.731, 7.88], [3.409, 4.463, 6.315], [5.507, 8.925, 7.158], [6.265, 3.812, 5.881], [5.938, 4.306, 11.574], [2.793, 6.152, 11.869], [0.049, 7.833, 8.178], [7.173, 3.676, 14.478], [2.859, 7.511, 6.776], [7.169, 1.52, 12.491], [9.984, 9.557, 6.177], [7.444, 8.306, 12.232], [9.77, 0.587, 6.669], [9.004, 3.571, 22.663], [2.011, 8.822, 22.67], [7.255, 10.236, 23.149], [3.755, 1.176, 24.677], [0.262, 4.722, 21.044], [4.643, 1.979, 17.05], [2.151, 3.302, 20.551], [5.506, 2.323, 24.251], [9.781, 8.192, 13.578], [4.756, 3.695, 16.265], [3.76, 8.867, 24.628], [10.479, 0.689, 19.144], [6.189, 9.443, 18.733], [2.008, 6.1, 22.861], [7.257, 6.427, 24.673], [0.257, 10.006, 20.952], [7.256, 4.986, 23.147], [2.007, 3.572, 22.666], [7.119, 6.18, 17.283], [5.509, 3.569, 22.664], [3.756, 10.235, 23.152], [0.242, 7.465, 20.788], [9.006, 8.82, 22.667], [7.24, 5.885, 19.329], [0.258, 6.426, 24.675], [5.505, 0.849, 22.863], [7.257, 1.177, 24.673], [5.335, 7.81, 16.12], [0.276, 5.967, 19.45], [5.192, 7.041, 19.508], [9.005, 2.324, 24.248], [3.758, 3.618, 24.622], [3.146, 8.143, 16.166], [2.009, 7.571, 24.253], [2.007, 0.85, 22.862], [0.256, 1.178, 24.675], [3.758, 6.425, 24.673], [7.237, 2.13, 20.775], [0.539, 6.454, 17.125], [3.705, 4.843, 20.97], [0.256, 10.237, 23.151], [3.757, 4.986, 23.147], [8.998, 8.506, 20.571], [0.684, 0.995, 17.282], [5.513, 3.183, 20.534], [3.746, 5.724, 19.09], [7.267, 4.642, 21.004], [7.267, 9.988, 21.002], [8.92, 1.951, 18.979], [5.507, 7.572, 24.249], [2.007, 2.323, 24.251], [0.256, 8.868, 24.626], [5.643, 8.673, 20.533], [3.799, 9.502, 20.952], [2.297, 7.173, 19.403], [9.006, 0.847, 22.86], [1.956, 8.821, 20.492], [5.505, 8.82, 22.664], [7.308, 0.696, 19.22], [7.3, 7.388, 20.787], [5.507, 6.098, 22.858], [9.001, 9.813, 19.037], [7.254, 8.869, 24.623], [5.512, 4.546, 19.023], [7.257, 3.62, 24.625], [3.312, 0.378, 16.416], [0.254, 3.619, 24.622], [0.256, 4.987, 23.148], [9.007, 7.572, 24.252], [9.007, 6.099, 22.861], [1.909, 4.647, 18.992], [9.004, 3.311, 20.536], [4.11, 7.427, 16.466], [6.042, 5.181, 15.665], [9.043, 7.331, 13.859], [1.209, 0.7, 13.695], [1.146, 5.73, 15.015], [2.929, 2.049, 18.207], [0.442, 2.211, 20.43], [8.967, 7.233, 18.9], [3.778, 2.247, 20.781], [8.482, 10.13, 12.487], [0.875, 6.088, 16.069], [9.053, 4.747, 19.134], [4.008, 6.249, 17.006], [5.791, 0.949, 15.644], [7.813, 0.326, 17.144], [1.507, 1.802, 13.917], [5.732, 1.861, 18.709], [8.366, 1.252, 14.614], [1.815, 2.894, 14.142], [4.526, 9.546, 14.719], [7.417, 8.433, 17.245], [7.298, 9.389, 15.083]]}, "structure_after_r2SCAN": {"cell_angstrom": [10.5, 10.5, 30.0], "elements": "O O O O O O Si O Si Si Si O O O O O Si Si Si O O O O O O Si Si Si O O O Si O O O O Si O O O O Si O O O O Si Si O O Si Si O O Si O O O O O Si Si Si Si O O O Si O O O Si O O Hf O O Hf Hf Hf O O O Hf O O O O Hf O O O Hf O O Hf O O O O Hf O Hf O O Hf O O O O O O Hf Hf Hf O Hf Hf O O O Hf Hf O Hf O O O Hf O Hf O O O O O O O O Hf Hf O O Hf C Y C O O O O O O Y C O O O O C O O O Y Y O", "tags": "0100011001001011101011011001110111101000011011110111000011000001101010102222111211211221221221212221112212222111221111111222111212112121212222111111111111111111111111", "positions_angstrom": [[2.609, 7.785, 8.36], [7.712, 4.457, 11.564], [5.663, 5.964, 8.577], [4.306, 8.141, 6.412], [8.296, 1.01, 6.248], [2.964, 9.421, 18.576], [8.261, 0.017, 15.48], [8.242, 5.737, 7.572], [5.286, 4.387, 8.511], [9.322, 4.119, 11.55], [10.488, 8.053, 6.526], [6.395, 3.799, 7.501], [9.488, 2.933, 12.658], [2.153, 3.563, 5.792], [5.507, 3.905, 10.033], [1.305, 9.729, 9.522], [3.213, 0.071, 17.393], [8.825, 5.439, 6.086], [1.271, 8.157, 9.173], [3.838, 4.085, 7.849], [5.404, 1.009, 10.584], [10.507, 5.258, 11.898], [0.274, 1.742, 6.082], [5.578, 2.914, 12.372], [5.124, 7.624, 10.932], [6.728, 1.001, 6.579], [0.624, 3.317, 6.326], [4.352, 6.737, 12.11], [7.572, 7.024, 9.911], [9.837, 0.175, 10.919], [6.477, 1.127, 8.206], [5.904, 0.106, 9.345], [8.739, 6.095, 14.113], [6.908, 9.538, 10.058], [5.004, 0.314, 13.11], [6.797, 8.0, 7.596], [0.681, 3.387, 9.44], [1.538, 8.068, 6.008], [9.853, 0.628, 8.276], [2.889, 5.972, 6.336], [6.051, 10.086, 6.155], [1.42, 5.754, 11.094], [9.69, 3.609, 10.069], [4.785, 4.361, 5.432], [4.265, 7.634, 13.409], [1.676, 4.492, 10.104], [5.754, 1.312, 12.151], [0.242, 0.466, 9.64], [9.567, 6.902, 5.788], [1.114, 1.858, 9.751], [6.696, 8.091, 10.822], [8.313, 2.238, 13.542], [9.976, 4.324, 5.756], [4.895, 9.647, 8.476], [7.15, 6.618, 8.389], [6.222, 2.207, 5.595], [5.382, 5.458, 12.28], [1.027, 7.185, 10.44], [7.487, 4.775, 5.323], [0.604, 3.731, 7.88], [3.409, 4.463, 6.315], [5.507, 8.925, 7.158], [6.265, 3.812, 5.881], [6.069, 4.207, 11.528], [2.856, 6.075, 11.795], [0.049, 7.833, 8.178], [7.609, 3.268, 14.495], [2.859, 7.511, 6.776], [7.423, 1.23, 12.509], [9.984, 9.557, 6.177], [7.372, 8.333, 12.264], [9.77, 0.587, 6.669], [10.161, 2.889, 22.382], [3.168, 8.14, 22.389], [8.411, 9.553, 22.867], [4.911, 0.494, 24.396], [1.385, 4.06, 20.752], [5.567, 1.471, 16.915], [3.317, 2.574, 20.243], [6.663, 1.641, 23.97], [10.073, 7.678, 13.061], [5.464, 3.302, 16.472], [4.916, 8.185, 24.347], [11.537, 0.038, 18.941], [7.298, 8.843, 18.446], [3.164, 5.418, 22.579], [8.414, 5.744, 24.391], [1.362, 9.319, 20.662], [8.412, 4.303, 22.866], [3.163, 2.89, 22.384], [8.136, 5.865, 17.106], [6.666, 2.887, 22.383], [4.912, 9.553, 22.87], [1.385, 6.799, 20.566], [10.162, 8.138, 22.385], [8.46, 5.266, 19.042], [1.414, 5.744, 24.393], [6.661, 0.166, 22.581], [8.413, 0.495, 24.392], [6.206, 7.25, 15.637], [1.461, 5.328, 19.183], [6.116, 6.459, 19.36], [10.162, 1.641, 23.967], [4.914, 2.936, 24.341], [4.144, 7.834, 16.238], [3.165, 6.889, 23.971], [3.163, 0.168, 22.581], [1.412, 0.496, 24.394], [4.915, 5.742, 24.392], [8.333, 1.525, 20.544], [1.665, 5.515, 16.754], [4.878, 4.137, 20.656], [1.413, 9.555, 22.87], [4.913, 4.303, 22.865], [10.155, 7.856, 20.291], [1.672, 0.379, 17.065], [6.642, 2.619, 20.274], [4.87, 5.046, 18.775], [8.445, 4.029, 20.744], [8.426, 9.352, 20.728], [10.015, 1.308, 18.789], [6.664, 6.89, 23.967], [3.163, 1.641, 23.969], [1.412, 8.186, 24.345], [6.742, 8.057, 20.247], [4.908, 8.88, 20.672], [3.361, 6.477, 19.122], [10.163, 0.165, 22.579], [3.083, 8.133, 20.211], [6.661, 8.138, 22.382], [8.354, 0.133, 19.004], [8.436, 6.772, 20.419], [6.664, 5.415, 22.577], [10.056, 9.156, 18.698], [8.41, 8.187, 24.342], [6.754, 4.02, 18.739], [8.413, 2.937, 24.343], [4.223, -0.044, 16.147], [1.41, 2.937, 24.34], [1.413, 4.305, 22.866], [10.164, 6.89, 23.97], [10.164, 5.417, 22.579], [3.062, 3.961, 18.727], [10.145, 2.7, 20.278], [5.068, 7.018, 16.244], [6.799, 4.825, 15.737], [9.378, 6.883, 13.553], [0.9, -0.287, 13.49], [2.759, 4.835, 14.816], [3.896, 1.356, 18.161], [1.562, 1.54, 20.207], [10.239, 6.595, 18.616], [4.97, 1.584, 20.555], [8.884, 9.829, 12.537], [2.241, 5.161, 15.793], [10.18, 4.1, 18.825], [4.958, 5.819, 16.774], [6.693, 0.421, 15.5], [8.839, -0.048, 16.946], [1.368, 0.747, 13.776], [6.777, 1.303, 18.478], [9.043, 0.983, 14.368], [1.842, 1.759, 14.05], [5.196, 9.188, 14.515], [8.734, 8.006, 17.053], [8.459, 9.016, 14.894]]}, "run_times": ["melt and quench of 2 cells with the learned potential PET-MAD, 64 runs (166 atoms): 2,106 to 6,745 s each on 4 vCPUs (AMD EPYC, Intel Xeon).", "r²SCAN relaxation, 125 runs (166 atoms): 161 to 999 s each on 16 vCPUs (AMD EPYC, Intel Xeon).", "HSE06 single point, 4 runs (166 atoms): 435 to 1,223 s each on 16 vCPUs (AMD EPYC, Intel Xeon)."]}